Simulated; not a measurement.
{"formula": "MgGeF6", "space_group": "R-3", "property": "orbital make-up of the electronic states", "method": {"name": "r²SCAN, with Löwdin's projections of the states", "program": "our DFT code", "known_error": "In our tests on 61 crystals, our DFT code and VASP agreed within 0.05 eV on a centre and 1 point on a share nine times in ten, but another choice of orbitals often changes a share by 10 to 60% of itself, and typically moves a centre by 0.1 eV, or by 0.3 for an early metal's d and 0.7 for a metal's p."}, "notes": ["Our DFT code projects the states on free atoms' orbitals, made orthogonal by Löwdin's method, and our own script averages over energy, so counts and shares are approximate.", "A shell's centre is the mean energy of the middle 80% of its filled states, over all its element's atoms, and its marks are the means around their 10% and 90% points. Its count includes its share of the bonds, so a formally empty shell has one too.", "What a shell has below the lowest energy that is counted, as in the 2s bands of N, O and F, is left out, so its count can be short.", "Energies are from the valence-band top, and states are counted down to −12 eV, or −17 for Ge 4s. A shell may have gaps between its marks, so its centre is a mean and needn't be a level. Weight in a distant band can pull a mark far out, and the centre too.", "The shares of the highest filled and the lowest empty state are means over any states that are degenerate with them. Those within 0.3 eV can differ, since a flatter band nearby can outweigh that state.", "The remaining notes are on the crystal's structure and ground state.", "The gap of a halide in r²SCAN is typically 25 to 35% too narrow, by our tests."], "caution": "Some of these results are doubtful; see the notes after them.", "structure": {"cell": {"a": 5.01, "c": 13.119}, "sites": [["Mg", "3a", 0, 0, 0], ["Ge", "3b", 0, 0, 0.5], ["F", "18f", 0.0183, 0.4027, 0.2458]], "relaxed_in": "r²SCAN", "starting_structure": "a calculated one, made by putting other elements into a structure from the Materials Project or the Crystallography Open Database and relaxing it with the learned potential PET-OMat"}, "values": {"filled_shells": {"Ge 4s": {"electrons_per_atom": 0.5, "centre_eV": -6.56, "lower_mark_eV": -6.8, "upper_mark_eV": -6.4}, "Ge 4p": {"electrons_per_atom": 0.7, "centre_eV": -3.71, "lower_mark_eV": -4.2, "upper_mark_eV": -2.0}, "F 2p": {"electrons_per_atom": 5.7, "centre_eV": -1.49, "lower_mark_eV": -4.2, "upper_mark_eV": -0.2}}, "shares_within_0.3_eV_of_the_valence_band_top_percent": {"F 2p": 100}, "shares_within_0.3_eV_of_the_conduction_band_bottom_percent": {"Ge 4s": 40, "F 2p": 15, "Ge 4p": 1, "the rest": 44}, "shares_of_the_highest_filled_state_percent": {"F 2p": 100}, "shares_of_the_lowest_empty_state_percent": {"Ge 4s": 39, "F 2p": 13, "the rest": 48}}, "ground_state": {"method": "r²SCAN", "program": "our DFT code", "energy_above_hull_meV_per_atom": 0, "magnetic_order": "none"}, "notes_on_the_results": {"notes": ["The rest of the states lies in shells that aren't named, such as most elements' outer s, or in no orbital, as between the atoms. At the conduction-band bottom it is so large that the named shells are a poor description. Most metals' empty p shells aren't projected on, so their neighbours' counts and shares take in part of that weight."]}, "run_times": {"this_property": ["Our DFT code, r²SCAN single point with density of states (8 atoms, 6×6×6 k-mesh, 14×14×14 k-mesh for the density of states): 8 s on 16 vCPUs (AMD EPYC)."]}}